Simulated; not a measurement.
{"formula": "PdSe2", "space_group": "C2/m", "property": "relaxed structure and formation energy", "method": {"name": "r²SCAN", "program": "dft", "known_error": "On compounds other than oxides and halides in our tests, it missed measured formation enthalpies by 0.06 eV per atom and volumes by 1.6% on average. Its competing phases and elements may have used any of our builds. Put on one zero, their energies agreed within 0.13 meV per atom in nine of ten, but about one magnetic run in fifty ended in another state."}, "notes": ["A learned potential took the relaxation's first steps, and DFT finished it. No distortion of lower symmetry was looked for, except any that an order of spins or orbitals brings, so the crystal may be unstable against one.", "The hull is built from a list of measured and predicted phases of these elements, in the same method. Most of those were relaxed by a learned potential and then loosely by DFT, which in a few left the potential's cell as it was.", "In our tests the cohesive energies of 22 transition metals missed by 0.4 eV per atom on average, and a compound carries its elements' errors in proportion.", "The states at the Fermi level are averaged over about 0.1 eV.", "A label such as Pd1 counts that element's sites, in the structure's order.", "The formation energy is relative to fcc Pd (ferromagnetic in r²SCAN, unlike the real metal; the moments lower that metal by about 10 meV per Pd atom) and trigonal Se."], "structure": {"cell": {"a": 19.896, "b": 3.784, "c": 4.93, "beta": 90.29}, "sites": [["Pd", "2a", 0, 0, 0], ["Pd", "4i", 0.3365, 0, 0.4675], ["Se", "4i", 0.1261, 0, 0.8349], ["Se", "4i", 0.2102, 0, 0.2493], ["Se", "4i", 0.4625, 0, 0.6876]], "relaxed_in": "r²SCAN", "before_relaxation": {"source": "a calculated one from the Open Quantum Materials Database", "space_group": "C2/m", "cell": {"a": 19.597, "b": 3.852, "c": 4.97, "beta": 90.12}, "sites": [["Pd", "2a", 0, 0, 0], ["Pd", "4i", 0.3376, 0, 0.4706], ["Se", "4i", 0.1254, 0, 0.8289], ["Se", "4i", 0.2119, 0, 0.2538], ["Se", "4i", 0.4614, 0, 0.6928]]}}, "values": {"formation_energy_eV_per_atom": -0.281, "energy_above_hull_meV_per_atom": 44, "cohesive_energy_eV_per_atom": 3.33, "band_gap_eV": 0.0, "states_at_fermi_level_per_eV_per_atom": 0.47, "unenhanced_sommerfeld_coefficient_mJ_per_K2_per_mol_of_atoms": 1.11, "density_g_per_cm3": 7.1, "volume_Å3_per_atom": 20.62, "magnetic_order": "none", "dimensions_of_bonding": 3, "is_polar": false, "nearest_neighbours_Å": {"Se–Se": 2.38, "Pd–Se": 2.52}, "neighbours": {"Pd1": "6 Se (4 at 2.55 and 2 at 2.64 Å) [PdSe₆ octahedron, angles 84 to 96°]", "Pd2": "6 Se (2 at 2.52, 2 at 2.53 and 2 at 2.73 Å) [PdSe₆ octahedron, angles 83 to 97°]", "Se1": "3 Pd (2 at 2.52 and 1 at 2.64 Å) and 1 Se at 2.63 Å", "Se2": "3 Pd (2 at 2.53 and 1 at 2.73 Å) and 1 Se at 2.63 Å", "Se3": "1 Se at 2.38 Å and 3 Pd (2 at 2.55 and 1 at 2.73 Å)"}, "shortest_distances_of_other_pairs_Å": {"Pd–Pd": 3.78}, "lowest_mixture_of_other_formulas": [{"formula": "Pd3Se8", "space_group": "R-3", "share_of_atoms": 0.524, "formation_energy_eV_per_atom": -0.234, "structure_is_from": "Alexandria"}, {"formula": "Pd2Se3", "space_group": "Pmmn", "share_of_atoms": 0.476, "formation_energy_eV_per_atom": -0.341, "structure_is_from": "OQMD"}], "energy_above_that_mixture_meV_per_atom": 4}, "measured": ["Measured on PdSe2 (layered pentagonal, Pbca): band gap 0.5 eV (optical transmission and reflection).", "Measured on PdSe2 (Pbca): band gap 0.4 eV (powder, resistivity).", "Measured on PdSe2 (distorted pyrite-type orthorhombic, Pbca): density 6.77 g/cm³.", "Measured on PdSe2 (Pbca): volume 21.20 Å³/atom (diffraction)."], "notes_on_the_results": {"notes": ["Through its 6 Se, Pd1 shares edges with 2 Pd, and corners with 8 Pd (Pd–Se–Pd 118 to 120°). Through its 6 Se, Pd2 shares edges with 4 Pd, and corners with 4 Pd (Pd–Se–Pd 118 to 120°).", "The crystal lies 44 meV per atom above another structure of this formula, a measured one (COD 1539273) in space group Pbca. That structure has a formation energy of −0.325 eV per atom and 23.1 Å³ per atom, and is listed with 12 atoms in its primitive cell. On its own mesh of k-points, that structure's gap is 0.4 eV in r²SCAN (a full calculation, which looks between those k-points, may find it up to 1 eV narrower, or closed).", "No lower state came from starting with parallel or opposed spins."]}, "run_times": {"relaxation_and_ground_state": ["The learned potential PET-MAD, first guess at the structure, which DFT may not use (9 atoms): 9 s on 4 vCPUs (AMD EPYC).", "r²SCAN single point, 5 runs (9 atoms): from 15 s (189 k-points, light settings) to 18 s (240 k-points, light settings) on 4 vCPUs (AMD EPYC), summing to 81 s.", "r²SCAN single point, 8 runs: from 5 s (9 atoms, 189 k-points, spin-polarised, light settings) to 29 s (18 atoms, 120 k-points, spin-polarised, light settings) on 16 vCPUs (AMD EPYC), summing to 2.1 min.", "r²SCAN relaxation (9 atoms, 200 k-points, 8 steps): 19 s on 16 vCPUs (AMD EPYC).", "r²SCAN single point with band energies (9 atoms, 288 k-points, bands at 324 k-points): 20 s on 16 vCPUs (AMD EPYC).", "Together these used 51 vCPU-minutes."]}}